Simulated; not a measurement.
{"formula": "Mo3Ga", "space_group": "Pm-3n", "property": "relaxed structure and ground state", "method": {"name": "r²SCAN+rVV10", "program": "dft", "in_general": "The crystal is relaxed with density functional theory in a plane-wave PAW code, using r²SCAN+rVV10, with spin. That is r²SCAN, a meta-GGA functional, with the nonlocal rVV10 term for dispersion forces. DFT starts from a learned potential's guess (PET-MAD or PET-OMat) where that lies near the starting structure, and from the starting structure too where the guess goes far. A few collinear magnetic orders are tried wherever a moment survives, and the relaxation keeps the starting symmetry unless such an order lowers it. All this is at 0 K, for perfectly ordered crystals, without zero-point energy, spin–orbit coupling or a Hubbard U."}, "structure": {"cell": {"a": 4.927}, "sites": [["Mo", "6c", 0.25, 0, 0.5], ["Ga", "2a", 0, 0, 0]], "relaxed_in": "r²SCAN+rVV10", "starting_structure": "a measured one from the Crystallography Open Database", "before_relaxation": {"space_group": "Pm-3n", "cell": {"a": 4.945}, "sites": [["Mo", "6c", 0.25, 0, 0.5], ["Ga", "2a", 0, 0, 0]]}}, "values": {"volume_Å3_per_atom": 14.95, "density_g_per_cm3": 9.93, "formation_energy_eV_per_atom": -0.196, "cohesive_energy_eV_per_atom": 5.46, "band_gap_eV": 0.0, "magnetic_order": "none"}, "measured": ["Measured at 300 K: a = 4.945 Å (Routledge et al., Chemistry of Materials, 2021; COD 4003990). The relaxed volume is 1.1% smaller."], "notes_on_the_results": {"notes": ["Relaxed Mo₃Ga: space group Pm-3n, 8 atoms in the primitive cell, 14.95 Å³ per atom, 9.93 g/cm³", "Neighbours: Mo has 10 Mo (2 at 2.46 and 8 at 3.02 Å) and 4 Ga at 2.75 Å. Ga has 12 Mo at 2.75 Å [icosahedron].", "Formation energy: −0.196 eV per atom, from bcc Mo (space group Im-3m) and α-Ga (space group Cmce).", "Magnetism: no moments. No lower state came from starting with parallel spins.", "Band gap (r²SCAN+rVV10): none, so it is a metal. The density of states at the Fermi level, averaged over about 0.1 eV, is 0.43 per eV per atom."]}, "run_times": {"this_calculation": ["r²SCAN+rVV10 single point, 5 runs (8 atoms): from 4 s (5×5×5 k-mesh, spin-polarised) to 5 s (686 k-points) on 4 vCPUs (AMD EPYC), summing to 22 s.", "r²SCAN+rVV10 relaxation (8 atoms, 500 k-points, 5 steps): 7 s on 4 vCPUs (AMD EPYC).", "r²SCAN+rVV10 single point with band energies (8 atoms, 500 k-points, bands at 100 k-points): 8 s on 4 vCPUs (AMD EPYC).", "Together these used 2.5 vCPU-minutes."]}}